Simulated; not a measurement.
{"material": "Au on AlN(10-10)", "family": "contacts to nitride semiconductors", "design": {"semiconductor": "AlN", "face": "(10-10)", "contact": "Au"}, "name": "Au on AlN(10-10)", "semiconductor": "AlN", "semiconductor_face": "(10-10)", "contact": "Au", "contact_structure": "fcc", "contact_space_group": "Fm-3m", "spin": "none, so any magnetic order is left out", "terminating_element": null, "segregated_element": null, "method": "Periodic cells of alternating semiconductor and contact, each with two interfaces and its own orientation of the contact, which takes the strain. The learned potential PET-MAD chose each cell's endings and arrangement. Our DFT code then relaxed all but the semiconductor's middle in r²SCAN (PAW, 480 eV). A barrier joins r²SCAN's Fermi level to the bulk's HSE06 band edges through the electrostatic potential in that middle, with spin–orbit coupling in the valence edge. It and the interface energy are means of the cell's two interfaces. The interface energy is against the bulk semiconductor and the strained contact, whose strain energy is the learned potential's, at the chemical potentials given, which are in the middle of any range that is left free, and against the pure element for any added atoms. That with no reservoir has each cell at the potentials that favour it least, of those that the two crystals allow. A relaxation has settled once its forces are under 0.12 eV/Å and the next step promises under 0.03 eV, or once they are under 0.35 eV/Å and two steps have gained under 0.03 eV.", "check_against_measurements": {"summary": "This method failed its comparison with measurements on such contacts. Against published electron barriers of 13 contacts on GaN and AlN, it was 1.16 eV off (root mean square), though studies of n-type and p-type layers differ by more than that among themselves. Within one study, the difference between two contacts was 1.00 eV off, which is worse than the 0.42 eV of predicting none. AlGaN₂, BN, most compounds and interface energies are unchecked. That comparison came before the search was made to favour stoichiometric faces, and a rerun of most of its cases was still worse than predicting none. The calculated gaps of GaN and AlN are 3.15 and 5.61 eV, against a measured 3.43 (Liu et al., MRS Proceedings) and 6.02 (Physical Review B 82, 075208, 2010). So these values are this method's, and aren't known to be a real contact's.", "properties": {}}, "notes": ["with one cell, the barrier is that of the arrangement found, and another search could give a different one", "every interface is clean and at 0 K; the search lets the outer 3 to 4 Å of each crystal mix, which for a reactive metal can take up most or all of the contact, as that may be only 11 Å thick", "the search is short and can miss the lowest arrangement, and the barriers have no image lowering or band bending", "the k-mesh is shifted to leave out the zone's centre, so states at a band's very edge aren't sampled; a negative barrier means that the Fermi level lies in the band, and its size is rough", "VASP supplied the band edges' small steps from the k-mesh to the true extrema, and the spin–orbit shift", "in choosing the cells, any more or less N than a stoichiometric face has was priced at whichever end of the semiconductor's range of chemical potentials favours it least"], "electron_barrier_eV": 3.11, "hole_barrier_eV": 2.5, "hse06_band_gap_eV": 5.61, "interface_energy_J_per_m2": 1.89, "interface_energy_with_no_reservoir_J_per_m2": 1.9, "values_are": "means over the cells", "cells_without_a_result": 0, "barrier_standard_error_eV": 0.27, "barrier_standard_error_is": "from the 0.27 eV by which such a contact's cells usually scatter", "chemical_potentials_against_the_elements_eV": {"Al": -1.63, "N": -1.63, "Au": 0.0}, "cells": [{"contact_face": "(111)", "contact_strains_percent": [6.5, -1.5], "area_angstrom2": 30.9, "formula": "Al36Au24N36", "electron_barrier_eV": 3.11, "hole_barrier_eV": 2.5, "interface_energy_J_per_m2": 1.89, "k_mesh": [6, 6, 1], "largest_force_eV_per_angstrom": 0.075, "relaxation_settled": true, "thickest_mixed_layer_angstrom": 0.0, "contact_atoms": 24, "contact_atoms_over_3.6_angstrom_from_the_semiconductors": 16, "structure_from_the_learned_potential": {"lattice_angstrom": [[3.106, 4.974, 0.0], [-3.106, 4.974, 0.0], [-1.552, 1.171, 38.468]], "species": ["Au", "Au", "Au", "Au", "Au", "Au", "Au", "Au", "Al", "Al", "N", "N", "N", "N", "Al", "Al", "Al", "Al", "N", "N", "N", "N", "Al", "Al", "Al", "N", "Al", "N", "Al", "N", "Al", "N", "Al", "N", "Al", "N", "Al", "N", "Al", "N", "Al", "N", "Al", "N", "Al", "N", "Al", "N", "Al", "N", "Al", "N", "Al", "N", "Al", "N", "Al", "N", "Al", "N", "Al", "N", "Al", "N", "Al", "Al", "N", "N", "N", "N", "Al", "Al", "Al", "Al", "N", "N", "N", "N", "Al", "Al", "Au", "Au", "Au", "Au", "Au", "Au", "Au", "Au", "Au", "Au", "Au", "Au", "Au", "Au", "Au", "Au"], "cartesian_positions_angstrom": [[-0.004, 1.203, -15.747], [-0.004, 6.176, -15.746], [1.548, 3.641, -15.727], [-1.558, 3.64, -15.727], [1.55, 5.364, -13.444], [-1.557, 5.364, -13.444], [-0.003, 2.831, -13.354], [-0.003, 7.803, -13.354], [-0.002, 4.966, -11.178], [-0.002, 9.94, -11.178], [-0.003, 3.122, -11.127], [-0.003, 8.096, -11.127], [1.551, 5.597, -10.326], [-1.555, 5.597, -10.327], [1.551, 7.481, -10.327], [-1.555, 7.481, -10.327], [1.552, 4.98, -8.506], [-1.554, 4.98, -8.506], [1.552, 3.087, -8.518], [-1.554, 3.087, -8.518], [-0.001, 0.602, -7.627], [-0.001, 5.576, -7.627], [-0.001, 2.502, -7.621], [-0.001, 7.476, -7.621], [0.0, 4.987, -5.826], [-0.0, 3.088, -5.829], [0.0, 0.013, -5.826], [-0.0, 8.062, -5.829], [-1.553, 2.501, -4.931], [1.553, 5.576, -4.931], [1.553, 2.501, -4.931], [-1.553, 5.576, -4.931], [1.553, 4.988, -3.138], [1.553, 3.089, -3.138], [-1.553, 4.988, -3.138], [-1.553, 3.089, -3.138], [0.0, 2.501, -2.242], [0.0, 0.602, -2.242], [0.0, 7.475, -2.242], [0.0, 5.576, -2.242], [0.0, 0.014, -0.448], [0.0, 8.062, -0.448], [0.0, 4.988, -0.448], [0.0, 3.089, -0.448], [1.553, 2.501, 0.448], [-1.553, 5.576, 0.448], [-1.553, 2.501, 0.448], [1.553, 5.576, 0.448], [-1.553, 4.988, 2.242], [-1.553, 3.089, 2.242], [1.553, 4.988, 2.242], [1.553, 3.089, 2.242], [0.0, 7.475, 3.138], [0.0, 5.576, 3.138], [0.0, 2.501, 3.138], [0.0, 0.602, 3.138], [0.0, 4.988, 4.931], [0.0, 3.089, 4.931], [0.0, 0.014, 4.931], [0.0, 8.062, 4.931], [-1.553, 2.501, 5.826], [1.553, 5.576, 5.828], [1.553, 2.501, 5.826], [-1.553, 5.576, 5.828], [1.554, 4.992, 7.621], [-1.552, 4.992, 7.621], [-1.552, 3.091, 7.627], [1.554, 3.091, 7.627], [0.001, 0.604, 8.517], [0.001, 5.577, 8.517], [0.002, 2.496, 8.506], [0.002, 7.47, 8.506], [0.002, 9.973, 10.327], [0.002, 4.999, 10.327], [0.003, 8.089, 10.327], [0.003, 3.116, 10.327], [-1.552, 5.615, 11.124], [1.554, 5.615, 11.124], [-1.551, 7.458, 11.173], [1.555, 7.458, 11.173], [1.547, 5.376, 13.356], [-1.558, 5.379, 13.356], [-0.006, 2.916, 13.442], [-0.003, 7.89, 13.442], [-0.0, 4.676, 15.716], [-0.0, 9.649, 15.716], [-1.556, 7.12, 15.755], [1.55, 7.12, 15.756], [-0.002, 1.403, 18.089], [-1.554, 3.9, 18.044], [1.552, 3.9, 18.044], [-0.002, 6.377, 18.089], [1.55, 5.614, 20.421], [-0.002, 8.106, 20.376], [-0.002, 3.133, 20.376], [-1.556, 5.614, 20.421]]}, "structure_relaxed_in_r2scan": {"lattice_angstrom": [[3.106, 4.974, 0.0], [-3.106, 4.974, 0.0], [-1.553, 1.153, 38.321]], "species": ["Au", "Au", "Au", "Au", "Au", "Au", "Au", "Au", "Al", "Al", "N", "N", "N", "N", "Al", "Al", "Al", "Al", "N", "N", "N", "N", "Al", "Al", "Al", "N", "Al", "N", "Al", "N", "Al", "N", "Al", "N", "Al", "N", "Al", "N", "Al", "N", "Al", "N", "Al", "N", "Al", "N", "Al", "N", "Al", "N", "Al", "N", "Al", "N", "Al", "N", "Al", "N", "Al", "N", "Al", "N", "Al", "N", "Al", "Al", "N", "N", "N", "N", "Al", "Al", "Al", "Al", "N", "N", "N", "N", "Al", "Al", "Au", "Au", "Au", "Au", "Au", "Au", "Au", "Au", "Au", "Au", "Au", "Au", "Au", "Au", "Au", "Au"], "cartesian_positions_angstrom": [[-0.002, 1.225, -15.727], [-0.002, 6.198, -15.727], [1.551, 3.667, -15.69], [-1.555, 3.667, -15.69], [1.552, 5.38, -13.433], [-1.555, 5.38, -13.433], [-0.001, 2.83, -13.342], [-0.001, 7.803, -13.342], [-0.0, 4.966, -11.182], [-0.0, 9.939, -11.182], [-0.0, 3.127, -11.121], [-0.0, 8.101, -11.121], [1.553, 5.596, -10.318], [-1.553, 5.596, -10.318], [1.553, 7.483, -10.331], [-1.553, 7.483, -10.331], [1.553, 4.978, -8.511], [-1.553, 4.978, -8.511], [1.553, 3.086, -8.515], [-1.553, 3.086, -8.515], [-0.0, 0.6, -7.627], [-0.0, 5.574, -7.627], [-0.0, 2.501, -7.625], [-0.0, 7.474, -7.625], [-0.0, 4.986, -5.827], [-0.0, 3.088, -5.829], [-0.0, 0.012, -5.827], [-0.0, 8.061, -5.829], [-1.553, 2.501, -4.931], [1.553, 5.576, -4.931], [1.553, 2.501, -4.931], [-1.553, 5.576, -4.931], [1.553, 4.988, -3.138], [1.553, 3.089, -3.138], [-1.553, 4.988, -3.138], [-1.553, 3.089, -3.138], [0.0, 2.501, -2.242], [0.0, 0.602, -2.242], [0.0, 7.475, -2.242], [0.0, 5.576, -2.242], [0.0, 0.014, -0.448], [0.0, 8.062, -0.448], [0.0, 4.988, -0.448], [0.0, 3.089, -0.448], [1.553, 2.501, 0.448], [-1.553, 5.576, 0.448], [-1.553, 2.501, 0.448], [1.553, 5.576, 0.448], [-1.553, 4.988, 2.242], [-1.553, 3.089, 2.242], [1.553, 4.988, 2.242], [1.553, 3.089, 2.242], [0.0, 7.475, 3.138], [0.0, 5.576, 3.138], [0.0, 2.501, 3.138], [0.0, 0.602, 3.138], [0.0, 4.988, 4.931], [0.0, 3.089, 4.931], [0.0, 0.014, 4.931], [0.0, 8.062, 4.931], [-1.553, 2.501, 5.828], [1.553, 5.576, 5.829], [1.553, 2.501, 5.828], [-1.553, 5.576, 5.829], [1.553, 4.993, 7.626], [-1.553, 4.993, 7.626], [-1.553, 3.092, 7.628], [1.553, 3.092, 7.628], [-0.0, 0.606, 8.516], [-0.0, 5.579, 8.516], [0.0, 2.497, 8.513], [0.0, 7.471, 8.513], [-0.0, 9.979, 10.333], [-0.0, 5.005, 10.333], [-0.0, 8.092, 10.32], [-0.0, 3.119, 10.32], [-1.553, 5.623, 11.122], [1.553, 5.623, 11.122], [-1.553, 7.463, 11.183], [1.553, 7.463, 11.183], [1.551, 5.374, 13.35], [-1.554, 5.376, 13.35], [-0.003, 2.891, 13.449], [-0.001, 7.864, 13.449], [-0.001, 4.671, 15.691], [-0.002, 9.645, 15.691], [-1.555, 7.119, 15.75], [1.551, 7.118, 15.751], [-0.002, 1.394, 18.042], [-1.555, 3.894, 17.995], [1.551, 3.894, 17.995], [-0.002, 6.367, 18.042], [1.551, 5.623, 20.339], [-0.002, 8.117, 20.291], [-0.002, 3.143, 20.291], [-1.555, 5.623, 20.34]]}}], "run_times": ["structure search with the learned potential PET-MAD (96 atoms): 306 s on 16 vCPUs (Intel Xeon).", "r²SCAN relaxation in our DFT code (96 atoms): 146 s on 16 vCPUs (AMD EPYC).", "r²SCAN single point in our DFT code (96 atoms): 290 s on 16 vCPUs (AMD EPYC)."]}